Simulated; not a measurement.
{"formula": "Ca3MgO4", "space_group": "Cmmm", "property": "point defect", "of": {"defect": "Li on Mg's site"}, "method": {"name": "r²SCAN supercell at one k-point, searched from several starting structures in PBEsol, relaxed in VASP, given its energies by single points in our DFT code, corrected for its size, and set against HSE06's band edges", "program": "VASP 6.6.1 for the supercells' structures, with our DFT code for their energies, our DFT code for the band edges and the permittivity, and pydefect 0.10.1 for the correction", "known_error": "Twenty-four acceptors' levels were 0.26 eV from measured ones on average, and mostly too deep, and localised holes were up to 0.8 eV too deep; formation energies were 0.5 eV off for Schottky and Frenkel pairs, nearly all in halides, and a like calculation of neutral oxygen vacancies was 0.8 eV off. All those tests but the oxygen vacancies' had VASP's energies for the supercells, and not our DFT code's. The cells weren't relaxed again in our DFT code, which would usually change the energies only slightly. A capture's relaxation and emission peak are more sensitive to that."}, "notes": ["Charges from +3 to −1 were calculated, in a supercell of 72 atoms whose images lie 9.9 Å apart. There, at one mean-value k-point, away from Γ, VASP relaxed 14 defect structures with PBEsol, and then, with r²SCAN, the best at each charge that the defect held. A relaxation stops, often at its first step in the second functional, once it is predicted to gain under 4 meV more in the first or 8 meV in the second, and that gain is counted. One that runs out of steps may have up to 50 meV left. The size correction (after Kumagai and Oba) uses a static permittivity of 16.3 to 19.0 by axis.", "The remaining notes are on the crystal's structure and ground state.", "The gap in r²SCAN is typically 20 to 30% too narrow, by our tests."], "caution": "Some of these results are doubtful; see the notes after them.", "values": {"host_band_gap_eV": 5.61, "stable_charges": [0, -1], "further_charges_may_be_stable": true, "transition_levels": [{"charges": "0/-1", "above_valence_band_eV": 0.81, "below_conduction_band_eV": 4.8, "kind": "hole localised at the defect"}], "formation_energy_with_fermi_level_at_valence_band_top_eV": {"+1": null, "0": 1.04, "-1": 1.85}, "formation_energy_with_fermi_level_in_mid_gap_eV": -0.95, "growth_for_these_energies": {"favours_the_defect": "most", "chemical_potentials_from_elements_at_0_K_eV": {"Li": -2.42, "Mg": -4.85}, "in_equilibrium_with": ["the phases into which the crystal would decompose, in its place", "O₂ gas at 1000 K and 1 bar", "solid MgO from the Materials Project", "solid Li₂O from the Materials Project"]}, "unpaired_electrons": {"0": 1, "-1": 0}, "capture_of_a_carrier": {"charge_before": 0, "captures": "electron", "zero_phonon_line_eV": 4.8, "relaxation_energy_eV": 1.05, "mean_phonon_energy_meV": 55, "huang_rhys_factor": 19.2, "classical_barrier_to_nonradiative_capture_eV": 3.33, "emission_peak_if_radiative_eV": 3.75, "emission_width_at_300_K_eV": 0.64}}, "structure": {"cell": {"a": 6.602, "b": 9.329, "c": 3.302}, "sites": [["Ca", "2a", 0, 0, 0], ["Ca", "4f", 0.25, 0.25, 0.5], ["Mg", "2b", 0.5, 0, 0], ["O", "4h", 0.2641, 0, 0.5], ["O", "4i", 0, 0.2577, 0]], "relaxed_in": "r²SCAN", "starting_structure": "a calculated one from the Alexandria database"}, "ground_state": {"method": "r²SCAN", "program": "our DFT code", "energy_above_hull_meV_per_atom": 85, "magnetic_order": "none"}, "notes_on_the_results": {"notes": ["Aligned by the mean electrostatic potential, HSE06's valence-band top lies 0.76 eV below r²SCAN's, and its conduction-band bottom 0.38 eV above r²SCAN's, whose gap is 4.47 eV with the supercell's settings. Unless it is said below, a deep level stays put while those edges move, so its depth changes by that edge's shift.", "The formation energies and levels are from single points in our DFT code with r²SCAN, at the same k-point, on the structures that VASP relaxed: the perfect cell's and the defect's at charges of +2, +1 and −1, and also as the trapped hole distorts it. The elements' energies are our DFT code's too, as the chemical potentials are. The structures, the spins, the orbitals that decide which states count and the relaxation that follows a capture are VASP's. So are r²SCAN's own gap and band edges above, and the energy by which the perfect crystal traps a carrier, which therefore compares only roughly with the energies here.", "At the level (0/−1) the hole is localised on a single O (one with 4 Ca, 1 Li and 1 Mg neighbours). Its energy is taken from the orbital that it empties, in the distorted cell with that orbital filled, since r²SCAN would spread it out, and moves with the valence-band top from r²SCAN to HSE06. It isn't known whether the defect can turn positive, since no starting structure put a second hole into the first one's distortion.", "At a charge of −1, it has 6 O at 2.35 to 2.45 Å, where Mg had 6 O at 2.27 Å. At a charge of 0 the defect has the localised hole. 77% of its orbital is on one O. The O's bond to Mg, of 2.24 Å, hardly changes, its 4 bonds to Ca, of 2.30 to 2.39 Å, lengthen by between 0.07 and 0.19 Å, and its bond to Li, of 2.37 Å, lengthens by 0.39 Å.", "At a charge of +1 it or the atoms near it can rearrange, but the best such structure that was found didn't come out stable: it has 6 O at 2.09 to 2.51 Å, where Mg had 6 O at 2.27 Å, and lies 0.3 Å off the site, and 2 O atoms have moved 0.8 Å off their sites, and two O have formed a bond of 1.54 Å.", "These energies put the crystal 85 meV per atom above its competing phases of other formulas, so it is taken as level with them, which narrows the chemical potentials' range or fixes them.", "At a charge of 0 the defect can capture an electron from the conduction-band bottom, which frees 4.80 eV. The atoms then move, by 1.7 amu^½ Å in mass-weighted distance, and give 1.05 eV to phonons, so the emission peaks at 3.75 eV. Of that relaxation, 0.45 eV is the correction for the cell's size, mostly for the ions' polarisation beyond it. The motion and its forces are only those within the cell. By the forces that set off that motion, the phonons' mean energy is 55 meV, and so the Huang–Rhys factor is 19. That makes the band 0.57 eV wide at half its height in the cold, and 0.64 eV at 300 K. The two states' parabolas cross 3.3 eV up, which is the classical barrier to capture without light. Any error in HSE06's gap passes into these energies. Stiff modes rule the phonons' mean energy, so the Huang–Rhys factor is a lower bound. In our tests in GaN, this method's emission peaks were 0.15 to 0.9 eV too low.", "By this method a hole also traps itself in the perfect crystal, by 0.32 eV, so no more than the rest of its depth binds it to the defect.", "O₂ is taken as no richer than at 1000 K and 1 bar, and all else is at 0 K. With the Fermi level less than 3.76 eV below the conduction-band bottom its energy is below zero, so it would form until it had pushed the Fermi level back. No growth is in equilibrium with so unstable a crystal. Its own atoms' chemical potentials are on average 0.08 eV higher than those that are used, and one element's may be many times that, which would shift the formation energies, but not the levels.", "Only the nearest neighbours are listed, so longer bonds may be left out. HSE06 often makes so wide a gap too narrow, by a few tenths of an eV or, in the widest, by over 2 eV, so levels may lie further from one edge or both than is given, and one just inside the true gap may be missed. The edges' error also passes into the formation energies of charged states, and of those with a shallow or localised carrier.", "With two or more holes, this defect may have a lower structure than the search found, since two O atoms can then bond, and not every pair was tried. So the values that this is likeliest to change aren't given, and the others are for the structures that were found."]}, "run_times": {"this_property": ["Our DFT code, r²SCAN single point (8 atoms, 96 k-points): 4 s on 4 vCPUs (AMD EPYC).", "Our DFT code, HSE06 single point with band energies (8 atoms, 54 k-points, bands at 1 k-point): 13 s on 16 vCPUs (AMD EPYC).", "Our DFT code, r²SCAN single point with band energies (8 atoms, 225 k-points, bands at 4 k-points): 6 s on 4 vCPUs (AMD EPYC).", "Our DFT code, r²SCAN DFPT Γ-point phonons, permittivity and Born charges with their ground state (8 atoms, 96 k-points, further k-points of its own for the field's response): 14 s on 16 vCPUs (AMD EPYC).", "pydefect, finite-size charge corrections, 21 runs: 2 to 4 s each on 4 vCPUs (AMD EPYC), summing to 56 s.", "Our DFT code, r²SCAN single point, 5 runs (72 atoms, 1 k-point): from 38 s (charged cell) to 91 s (spin-polarised, charged cell) on 4 vCPUs (Intel Xeon), summing to 4.5 min.", "Our DFT code, r²SCAN single point with band energies (8 atoms, 225 k-points, bands at 19 k-points): 14 s on 4 vCPUs (Intel Xeon).", "Its runs, timed or not, include those on the perfect crystal, and any on an element, but not those behind its hull of competing phases."]}}